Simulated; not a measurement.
{"formula": "Mg2SnO4", "space_group": "Fd-3m", "property": "refractive index and optical absorption", "method": {"name": "r²SCAN by independent particles, moved to HSE06's gap, without excitons, local fields, phonons or spin–orbit coupling", "program": "dft", "known_error": "In our tests on 54 crystals with direct gaps over 1.2 eV, it missed the refractive index measured below the gap by 3% on average, while Abbe numbers were about a quarter too high, and absorption near the edge was often only half the measured."}, "notes": ["The onsets share the error of HSE06's gap. In our tests on 31 oxides and halides of Zn, Cd, Ga, In, Ge, Sn or Sb, HSE06's gap was nearly always narrower than the measured one, by 0.55 eV on average.", "The remaining notes are on the crystal's structure and ground state.", "The gap in r²SCAN is typically 20 to 30% too narrow, by our tests."], "caution": "The crystal's structure or ground state is in some doubt; see the notes after the results.", "values": {"refractive_index_at_long_wavelengths": 1.83, "electronic_permittivity": 3.34, "refractive_index_at_589_nm": 1.87, "abbe_number": 27, "onset_of_direct_absorption_at_1_per_μm_eV": 3.78, "onset_above_band_gap_eV": 0.0, "onset_of_direct_absorption_at_10_per_μm_eV": 4.39, "direct_absorption_at_589_nm_per_μm": 0, "efficiency_of_an_ideal_solar_cell_0.5_μm_thick_by_direct_absorption_percent": 0.3}, "structure": {"origin_choice": 2, "cell": {"a": 8.572}, "sites": [["Mg", "16c", 0, 0, 0], ["Sn", "8b", 0.375, 0.375, 0.375], ["O", "32e", 0.2424, 0.2424, 0.2424]], "relaxed_in": "r²SCAN", "starting_structure": "a calculated one from the Alexandria database"}, "ground_state": {"method": "r²SCAN", "program": "dft", "energy_above_hull_meV_per_atom": 37, "magnetic_order": "none"}, "notes_on_the_results": {"notes": ["Every transition is moved up by 1.04 eV, which makes the least direct gap 3.77 eV, as in HSE06. That is also its band gap.", "The transition across r²SCAN's least direct gap, at Γ, is allowed: its Kane energy 2|p|²/m is 6.29 eV, as a mean over polarisations. That is summed over the 3 transitions within about 0.03 eV of the lowest.", "Up to 11 eV, the mean ε₂, smoothed, has peaks of 2.7 at 7.1 eV, 2.6 at 7.7 eV, 2.5 at 9.4 eV and 5.0 at 10.7 eV.", "The remaining notes are on the crystal's structure and ground state.", "The crystal lies 37 meV per atom above another structure of this formula, one from Alexandria in space group P4_122."]}, "run_times": {"this_property": ["HSE06 single point (14 atoms, 4×4×4 k-mesh): 10 s on 16 vCPUs (AMD EPYC).", "r²SCAN single point with independent-particle optics, 2 runs (14 atoms, 5×5×5 k-mesh): 7 s (1 k-point for the optics, 21 empty bands) and 62 s (37 empty bands) on 4 vCPUs (AMD EPYC).", "Together these used 7.3 vCPU-minutes."]}}